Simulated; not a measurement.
{"formula": "Ca6RhPd5", "space_group": "Cmmm", "property": "optical response and colour of a metal", "method": {"name": "r²SCAN", "program": "dft", "known_error": "In our tests on 21 metals, its reflectance near 633 nm missed the measured one by 4 percentage points in the median, but by 19 to 28 in copper, TiN and AuAl₂, and in an earlier test by 38 in VN."}, "notes": ["The spectrum is that of independent particles, without local fields or spin–orbit coupling. The free electrons' damping isn't calculated, but taken as 0.1 eV. The transitions between bands are smeared by 0.1 eV, and their lifetimes, which would smooth peaks and dips, are left out.", "A reflectance is a flat surface's at normal incidence, and the colour is that of its mirror reflection in daylight. They and ε are means over polarisations. The film is free-standing and has that mean ε, and the sunlight is AM1.5G. The sphere is far smaller than the wavelength, and a value for a range is a mean over photon energy.", "The lowest plasmon is taken as the first energy at which ε₁ rises through zero with an ε₂ under 2, or under 5 if that zero is sharp. The strongest peak of energy loss can lie far higher. Over 8 eV ε₁ often grazes zero, so the plasmon can be many eV wide, and another zero could have counted. Its energy hasn't been tested against measurement."], "structure": {"cell": {"a": 4.925, "b": 14.769, "c": 6.972}, "sites": [["Ca", "4k", 0, 0, 0.2472], ["Ca", "8n", 0, 0.3353, 0.2489], ["Rh", "2b", 0.5, 0, 0], ["Pd", "2c", 0.5, 0, 0.5], ["Pd", "4i", 0, 0.1667, 0], ["Pd", "4j", 0, 0.1682, 0.5]], "relaxed_in": "r²SCAN", "starting_structure": "a calculated one from the Alexandria database"}, "values": {"unscreened_plasma_energy_of_free_electrons_eV": 3.62, "least_unscreened_plasma_energy_over_polarisations_eV": 3.44, "polarisation_of_plasmon_and_onset": "none, as they are those of the mean ε", "lowest_plasmon_eV": 9.84, "interband_onset_eV": null, "reflectance_percent": {"450 nm": 50, "550 nm": 64, "633 nm": 72, "650 nm": 73}, "permittivity_at_633_nm": {"ε1": -11, "ε2": 8.4}, "interband_ε2": {"0.5 eV": 85, "0.75 eV": 45, "1 eV": 41, "1.25 eV": 26, "1.5 eV": 16, "2 eV": 7.9, "3 eV": 4.9, "5 eV": 3.2}, "plasmonic_quality_−ε1/ε2_at_633_nm": 1.3, "colour_CIELAB": {"L*": 84, "a*": 1, "b*": 12, "C*": 12}, "sunlight_absorbed_by_an_opaque_piece_percent": 31, "daylight_through_a_10_nm_film_percent": 46, "width_of_hyperbolic_range_eV": 0.0, "absorption_of_a_small_sphere_in_water_um2_per_um3": {"400 to 700 nm": 38, "700 to 1350 nm": 4.5}, "mean_interband_ε2_from_800_to_2500_nm": 38}, "ground_state": {"method": "r²SCAN", "program": "dft", "energy_above_hull_meV_per_atom": 37, "magnetic_order": "none"}, "notes_on_the_results": {"notes": ["The free electrons' plasma energy is 3.62 eV (3.7 along a, 3.7 along b and 3.4 along c). The mean ε₁ first rises through zero at 3.97 eV, but with an ε₂ of 3.8 that is too damped to count as a plasmon. With such a loss a zero counts only if its width is under a fifth of its energy, and this one's width is more than that energy. The lowest zero that is sharp, or has little loss, is the plasmon at 9.84 eV.", "Up to 8 eV, the mean ε₂ of the transitions between bands has a local peak of 6.0 at 6.1 eV. It is already over 1 at 0.3 eV, the lowest energy that is looked at, so no onset is given. A clear window, in which it stays under 1 just above the plasmon, is looked for only where the plasmon lies under 5 eV.", "Between 0.5 and 5 eV, a small sphere of it in water absorbs with its most prominent peak at 3.27 eV, where its cross-section for each volume is 73 μm² per μm³ and ε is −2.0 + 4.2i. The sphere's plasmon needs ε₁ near −3.5 and a small ε₂."]}, "run_times": {"this_property": ["r²SCAN single point with independent-particle optics (12 atoms, 270 k-points, 135-point k-mesh for the optics, 218 bands, k·p interpolation between the k-points): 2.8 min on 4 vCPUs (AMD EPYC)."]}}